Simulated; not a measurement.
{"series": "Sharp joins of RuAl and TiN", "what_changes": "their faces or their orientation, and with those the strains of the match", "about": "These values are gathered from the members' own records, and the series may have further members that aren't given here. A pair of members is compared in the methods that have both. The methods disagree on it if two put it in opposite orders, each by more than any stated margin, and it's otherwise too close to tell if one is within that margin. Signs are counted likewise. A percentage is null where the mean size is within the margin. Agreement between methods doesn't show that they're right.", "quantities": [{"quantity": "the specific resistance at 300 K, in fΩ m²", "methods_and_checks": ["Landauer transmission at zero bias between perfect leads, by plane-wave DFT, with every method on one structure. The value is 1/G − (1/G₁ + 1/G₂)/2, where G₁ and G₂ are the ballistic conductances of the two leads alone. This method missed its lab check. On sharp joins of 27 pairs of elemental metals, the main method differed from the resistances measured in cold, mostly sputtered multilayers by a factor of 1.8 on average, with 16 too high, and several off by over threefold. A magnet counted by a quarter of the sum of its two spins' resistances. Without the 4 pairs that mix most in those samples the mean factor was 1.6. Where two pairs' measurements differ by over 75%, it ordered them rightly 83% of the time. Through a layer of h-BN it was many orders of magnitude under the one measurement, whose transferred sheet may not have been in clean contact. We found no usable measurement for a conducting liner, a residue or a compound's join."], "members": [{"member": "N-terminated TiN(111) | RuAl(110)", "note": "10:6 cells of TiN:RuAl, with their closest rows of metal atoms 19° apart and strains of up to 1.2%. Other forms, in r²SCAN: 1.34 (0.00 J/m² higher).", "r²SCAN": 1.5, "PBEsol": 1.37, "LAK": 1.63}, {"member": "Ti-terminated TiN(111) | RuAl(110)", "note": "10:6 cells of TiN:RuAl, with their closest rows of metal atoms 19° apart and strains of up to 1.2%.", "r²SCAN": 1.55, "PBEsol": 1.52, "LAK": 1.57}, {"member": "TiN(001) | RuAl(110)", "note": "4:3 cells of TiN:RuAl, with their closest rows of metal atoms 11° apart and strains of up to 2.9%.", "r²SCAN": 2.11, "PBEsol": 2.0, "LAK": 2.17}], "agreement": {"margin": 0.02, "all methods": {"on_each_member's_sign": {"agree": 3, "disagree": 0}, "on_each_pair's_order": {"agree": 2, "disagree": 1}}, "PBEsol against r²SCAN": {"on_each_member's_sign": {"agree": 3, "disagree": 0}, "on_each_pair's_order": {"agree": 3, "disagree": 0}, "mean_difference": -0.09, "mean_absolute_difference_as_percent_of_the_mean_size": 5.2, "mean_absolute_difference_in_changes_between_members_as_percent_of_their_mean_size": 16.4}, "LAK against r²SCAN": {"on_each_member's_sign": {"agree": 3, "disagree": 0}, "on_each_pair's_order": {"agree": 2, "disagree": 1}, "mean_difference": 0.07, "mean_absolute_difference_as_percent_of_the_mean_size": 4.1, "mean_absolute_difference_in_changes_between_members_as_percent_of_their_mean_size": 18.0}}}, {"quantity": "the work of adhesion (the least, where several interfaces were parted), in J/m²", "methods_and_checks": ["Plane-wave DFT, at 0 K, with the other methods as single points. Works of adhesion missed our lab check, on 12 similar pairs, nearly all with Cu. Clean cells at 0 K differed from the measurements, most of which were made hot, by 99% of their size on average (10 too high)."], "members": [{"member": "N-terminated TiN(111) | RuAl(110)", "note": "10:6 cells of TiN:RuAl, with their closest rows of metal atoms 19° apart and strains of up to 1.2%.", "r²SCAN": 2.76, "PBEsol": 3.33, "RPBE": 2.0}, {"member": "Ti-terminated TiN(111) | RuAl(110)", "note": "10:6 cells of TiN:RuAl, with their closest rows of metal atoms 19° apart and strains of up to 1.2%.", "r²SCAN": 4.73, "PBEsol": 4.87, "RPBE": 4.08}, {"member": "TiN(001) | RuAl(110)", "note": "4:3 cells of TiN:RuAl, with their closest rows of metal atoms 11° apart and strains of up to 2.9%.", "r²SCAN": 2.18, "PBEsol": 2.26, "RPBE": 1.54}], "agreement": {"margin": 0.05, "all methods": {"on_each_member's_sign": {"agree": 3, "disagree": 0}, "on_each_pair's_order": {"agree": 3, "disagree": 0}}, "PBEsol against r²SCAN": {"on_each_member's_sign": {"agree": 3, "disagree": 0}, "on_each_pair's_order": {"agree": 3, "disagree": 0}, "mean_difference": 0.263, "mean_absolute_difference_as_percent_of_the_mean_size": 8.2, "mean_absolute_difference_in_changes_between_members_as_percent_of_their_mean_size": 19.2}, "RPBE against r²SCAN": {"on_each_member's_sign": {"agree": 3, "disagree": 0}, "on_each_pair's_order": {"agree": 3, "disagree": 0}, "mean_difference": -0.683, "mean_absolute_difference_as_percent_of_the_mean_size": 21.2, "mean_absolute_difference_in_changes_between_members_as_percent_of_their_mean_size": 4.7}}}]}